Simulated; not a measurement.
{"formula": "Sr6La4Zn3Ru2O20", "space_group": "P1", "property": "electric field gradients and quadrupole couplings", "method": {"name": "r²SCAN", "program": "dft", "known_error": "In our tests on 74 crystals, none a known magnet or with a U, 83 quadrupole couplings lay typically 10% from the measured ones, but small ones can be far off, and in four salts with nearly degenerate d orbitals Fe's Mössbauer splittings were mostly 1.6 to 3 times too large."}, "notes": ["The gradients are for atoms at rest. Vzz is the tensor's principal value of largest size. A coupling is the size of eQVzz/h, for the isotope's tabulated quadrupole moment Q (Stone, IAEA, INDC(NDS)-0833, 2021). A site's number counts its element's sites in the structure's order.", "The gradients are those of the magnetic state, whose order, uneven filling of the orbitals or slight distortion can give a site a gradient or an asymmetry that the structure's symmetry forbids. Where it makes a site's atoms differ, the largest is given. An NQR line leaves out the hyperfine field of that order, which would split it.", "The remaining notes are on the crystal's structure and ground state.", "r²SCAN can choose the wrong magnetic order, or give one to a crystal that really has none."], "caution": "Some of these results are doubtful; see the notes after them.", "structure": {"cell": {"a": 5.551, "b": 6.896, "c": 14.157, "alpha": 85.42, "beta": 78.75, "gamma": 66.28}, "sites": [["Sr", "1a", 0, 0, 0], ["Sr", "1a", 0.0866, 0.4324, 0.3944], ["Sr", "1a", 0.4896, 0.4297, 0.5932], ["Sr", "1a", 0.6025, 0.0023, 0.7914], ["Sr", "1a", 0.7994, 0.0045, 0.3945], ["Sr", "1a", 0.8858, 0.4328, 0.8], ["La", "1a", 0.222, 0.0034, 0.5959], ["La", "1a", 0.2641, 0.4437, 0.0023], ["La", "1a", 0.4137, 0.9988, 0.1849], ["La", "1a", 0.6932, 0.4404, 0.1866], ["Zn", "1a", 0.0357, 0.7354, 0.1951], ["Zn", "1a", 0.6402, 0.724, 0.9943], ["Zn", "1a", 0.8508, 0.7067, 0.595], ["Ru", "1a", 0.245, 0.7158, 0.795], ["Ru", "1a", 0.4433, 0.7174, 0.3949], ["O", "1a", 0.022, 0.3619, 0.5877], ["O", "1a", 0.0572, 0.7109, 0.6954], ["O", "1a", 0.097, 0.0357, 0.7825], ["O", "1a", 0.1475, 0.7285, 0.4934], ["O", "1a", 0.2044, 0.3588, 0.19], ["O", "1a", 0.2496, 0.7179, 0.2959], ["O", "1a", 0.2894, 0.036, 0.3944], ["O", "1a", 0.3492, 0.7098, 0.0975], ["O", "1a", 0.3917, 0.4, 0.8066], ["O", "1a", 0.4326, 0.726, 0.8935], ["O", "1a", 0.4612, 0.0803, 0.0083], ["O", "1a", 0.5475, 0.6996, 0.6983], ["O", "1a", 0.5983, 0.4017, 0.3933], ["O", "1a", 0.6389, 0.0506, 0.5995], ["O", "1a", 0.6409, 0.7175, 0.4915], ["O", "1a", 0.7365, 0.7145, 0.2959], ["O", "1a", 0.8469, 0.0766, 0.1982], ["O", "1a", 0.8414, 0.7188, 0.0968], ["O", "1a", 0.8379, 0.3792, -0.0015], ["O", "1a", 0.9411, 0.7335, 0.891]], "relaxed_in": "r²SCAN", "starting_structure": "a calculated one from the Materials Project"}, "values": {"sites": {"Sr1": {"Vzz_1e21_V_per_m2": -7.98, "asymmetry": 0.47, "isotope": "87Sr", "quadrupole_coupling_size_MHz": 58.8, "highest_NQR_line_MHz": 9.63}, "Sr2": {"Vzz_1e21_V_per_m2": -3.09, "asymmetry": 0.64, "isotope": "87Sr", "quadrupole_coupling_size_MHz": 22.8, "highest_NQR_line_MHz": 3.67}, "Sr3": {"Vzz_1e21_V_per_m2": -7.51, "asymmetry": 0.55, "isotope": "87Sr", "quadrupole_coupling_size_MHz": 55.4, "highest_NQR_line_MHz": 9.0}, "Sr4": {"Vzz_1e21_V_per_m2": -3.41, "asymmetry": 0.4, "isotope": "87Sr", "quadrupole_coupling_size_MHz": 25.1, "highest_NQR_line_MHz": 4.13}, "Sr5": {"Vzz_1e21_V_per_m2": -3.34, "asymmetry": 0.33, "isotope": "87Sr", "quadrupole_coupling_size_MHz": 24.6, "highest_NQR_line_MHz": 4.07}, "Sr6": {"Vzz_1e21_V_per_m2": -3.37, "asymmetry": 0.48, "isotope": "87Sr", "quadrupole_coupling_size_MHz": 24.8, "highest_NQR_line_MHz": 4.06}, "La1": {"Vzz_1e21_V_per_m2": -12.8, "asymmetry": 0.1, "Vzz_axis": "at 15° to its shortest bond (to O)", "isotope": "139La", "quadrupole_coupling_size_MHz": 63.6, "highest_NQR_line_MHz": 13.6}, "La2": {"Vzz_1e21_V_per_m2": -14.1, "asymmetry": 0.16, "Vzz_axis": "at 14° to its shortest bond (to O)", "isotope": "139La", "quadrupole_coupling_size_MHz": 70.0, "highest_NQR_line_MHz": 15.0}, "La3": {"Vzz_1e21_V_per_m2": -16.5, "asymmetry": 0.4, "Vzz_axis": "towards a neighbouring O", "isotope": "139La", "quadrupole_coupling_size_MHz": 82.3, "highest_NQR_line_MHz": 17.4}, "La4": {"Vzz_1e21_V_per_m2": -17.9, "asymmetry": 0.04, "Vzz_axis": "towards a neighbouring O", "isotope": "139La", "quadrupole_coupling_size_MHz": 89.3, "highest_NQR_line_MHz": 19.1}, "Zn1": {"Vzz_1e21_V_per_m2": 6.46, "asymmetry": 0.15, "isotope": "67Zn", "quadrupole_coupling_size_MHz": 19.0, "highest_NQR_line_MHz": 5.69}, "Zn2": {"Vzz_1e21_V_per_m2": 4.37, "asymmetry": 0.06, "isotope": "67Zn", "quadrupole_coupling_size_MHz": 12.9, "highest_NQR_line_MHz": 3.86}, "Zn3": {"Vzz_1e21_V_per_m2": 0.98, "asymmetry": 0.11, "isotope": "67Zn", "quadrupole_coupling_size_MHz": 2.89, "highest_NQR_line_MHz": 0.865}, "Ru1": {"Vzz_1e21_V_per_m2": 7.81, "asymmetry": 0.08, "isotope": "101Ru", "quadrupole_coupling_size_MHz": 86.8, "highest_NQR_line_MHz": 26.0}, "Ru2": {"Vzz_1e21_V_per_m2": 6.41, "asymmetry": 0.09, "isotope": "101Ru", "quadrupole_coupling_size_MHz": 71.3, "highest_NQR_line_MHz": 21.3}, "O1": {"Vzz_1e21_V_per_m2": -0.62, "asymmetry": 0.88, "isotope": "17O", "quadrupole_coupling_size_MHz": 0.383, "highest_NQR_line_MHz": 0.103}, "O2": {"Vzz_1e21_V_per_m2": 6.82, "asymmetry": 0.22, "isotope": "17O", "quadrupole_coupling_size_MHz": 4.22, "highest_NQR_line_MHz": 1.25}, "O3": {"Vzz_1e21_V_per_m2": 5.98, "asymmetry": 0.04, "isotope": "17O", "quadrupole_coupling_size_MHz": 3.7, "highest_NQR_line_MHz": 1.11}, "O4": {"Vzz_1e21_V_per_m2": 6.67, "asymmetry": 0.17, "isotope": "17O", "quadrupole_coupling_size_MHz": 4.13, "highest_NQR_line_MHz": 1.23}, "O5": {"Vzz_1e21_V_per_m2": -2.48, "asymmetry": 0.24, "isotope": "17O", "quadrupole_coupling_size_MHz": 1.54, "highest_NQR_line_MHz": 0.456}, "O6": {"Vzz_1e21_V_per_m2": 6.57, "asymmetry": 0.08, "isotope": "17O", "quadrupole_coupling_size_MHz": 4.06, "highest_NQR_line_MHz": 1.22}, "O7": {"Vzz_1e21_V_per_m2": 5.6, "asymmetry": 0.13, "isotope": "17O", "quadrupole_coupling_size_MHz": 3.46, "highest_NQR_line_MHz": 1.04}, "O8": {"Vzz_1e21_V_per_m2": 3.53, "asymmetry": 0.43, "isotope": "17O", "quadrupole_coupling_size_MHz": 2.18, "highest_NQR_line_MHz": 0.634}, "O9": {"Vzz_1e21_V_per_m2": 6.21, "asymmetry": 0.02, "isotope": "17O", "quadrupole_coupling_size_MHz": 3.84, "highest_NQR_line_MHz": 1.15}, "O10": {"Vzz_1e21_V_per_m2": 6.92, "asymmetry": 0.21, "isotope": "17O", "quadrupole_coupling_size_MHz": 4.28, "highest_NQR_line_MHz": 1.27}, "O11": {"Vzz_1e21_V_per_m2": -1.23, "asymmetry": 0.36, "isotope": "17O", "quadrupole_coupling_size_MHz": 0.758, "highest_NQR_line_MHz": 0.222}, "O12": {"Vzz_1e21_V_per_m2": 6.79, "asymmetry": 0.18, "isotope": "17O", "quadrupole_coupling_size_MHz": 4.2, "highest_NQR_line_MHz": 1.25}, "O13": {"Vzz_1e21_V_per_m2": 5.89, "asymmetry": 0.06, "isotope": "17O", "quadrupole_coupling_size_MHz": 3.64, "highest_NQR_line_MHz": 1.09}, "O14": {"Vzz_1e21_V_per_m2": -0.76, "asymmetry": 0.39, "isotope": "17O", "quadrupole_coupling_size_MHz": 0.469, "highest_NQR_line_MHz": 0.137}, "O15": {"Vzz_1e21_V_per_m2": 6.76, "asymmetry": 0.14, "isotope": "17O", "quadrupole_coupling_size_MHz": 4.18, "highest_NQR_line_MHz": 1.25}, "O16": {"Vzz_1e21_V_per_m2": 6.58, "asymmetry": 0.08, "isotope": "17O", "quadrupole_coupling_size_MHz": 4.08, "highest_NQR_line_MHz": 1.22}, "O17": {"Vzz_1e21_V_per_m2": -0.86, "asymmetry": 0.93, "isotope": "17O", "quadrupole_coupling_size_MHz": 0.535, "highest_NQR_line_MHz": 0.143}, "O18": {"Vzz_1e21_V_per_m2": 3.5, "asymmetry": 0.31, "isotope": "17O", "quadrupole_coupling_size_MHz": 2.17, "highest_NQR_line_MHz": 0.638}, "O19": {"Vzz_1e21_V_per_m2": -1.47, "asymmetry": 0.44, "isotope": "17O", "quadrupole_coupling_size_MHz": 0.907, "highest_NQR_line_MHz": 0.263}, "O20": {"Vzz_1e21_V_per_m2": 6.85, "asymmetry": 0.18, "isotope": "17O", "quadrupole_coupling_size_MHz": 4.24, "highest_NQR_line_MHz": 1.26}}}, "ground_state": {"method": "r²SCAN", "program": "dft", "energy_above_hull_meV_per_atom": 10, "magnetic_order": "antiferromagnetic"}, "notes_on_the_results": {"notes": ["Where the asymmetry is near 1, Vzz's sign and axis say little.", "The remaining notes are on the crystal's structure and ground state.", "Without a U, the gap in r²SCAN of a compound with moments on an open d shell can be several times too narrow.", "The ground state leaves out spin–orbit coupling, which is strong on Ru, and can change or remove the moments, and with them the order and any gap."]}, "run_times": {"this_property": ["r²SCAN single point with electric field gradients (70 atoms, 48 k-points, spin-polarised): 7.2 min on 16 vCPUs (AMD EPYC)."]}}